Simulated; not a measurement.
{"formula": "CuZnGaSe3", "space_group": "Cm", "property": "point defect", "of": {"defect": "N on Se's site", "site": ["Se", "2a", 0.1636, 0, 0.4212]}, "method": {"name": "HSE06 supercell at one k-point, with the atoms held where r²SCAN left them after a search in PBEsol, and corrected for its size", "program": "VASP 6.6.1, with our DFT code for the band gap and the permittivities, and pydefect 0.10.1 for the correction", "known_error": "Only two deep acceptors' levels were checked, which were 0.06 and 0.13 eV deeper than measured."}, "notes": ["Only the nearest neighbours are listed, so longer bonds may be left out.", "A shallow level's depth isn't the hybrid's own, since the model takes its mass and permittivity from the study in r²SCAN.", "The remaining notes are on the crystal's structure and ground state.", "r²SCAN puts Cu's and Ag's filled d levels too high, so such a compound's gap is typically 0.6 to 1.1 eV too narrow, and can close."], "caution": "Some of these results are doubtful; see the notes after them.", "structure": {"cell": {"a": 13.153, "b": 3.971, "c": 5.63, "beta": 115.33}, "sites": [["Cu", "2a", 0, 0, 0], ["Zn", "2a", 0.3358, 0, 0.3422], ["Ga", "2a", 0.6635, 0, 0.6838], ["Se", "2a", 0.1636, 0, 0.4212], ["Se", "2a", 0.4996, 0, 0.763], ["Se", "2a", 0.8347, 0, 0.0857]], "relaxed_in": "r²SCAN", "starting_structure": "a calculated one from the Materials Project"}, "values": {"host_band_gap_eV": 1.19, "stable_charges": [0, -1], "transition_levels": [{"charges": "0/-1", "above_valence_band_eV": 0.04, "below_conduction_band_eV": 1.15, "kind": "shallow acceptor"}]}, "ground_state": {"method": "r²SCAN", "program": "our DFT code", "energy_above_hull_meV_per_atom": 15, "magnetic_order": "none"}, "notes_on_the_results": {"notes": ["Charges from +1 to −1 were calculated, in a supercell of 48 atoms whose images lie 9.7 Å apart. There, at one mean-value k-point, away from Γ, VASP relaxed ten defect structures with PBEsol, and then, with r²SCAN, the best at each charge that the defect held. A relaxation stops, often at its first step in the second functional, once it is predicted to gain under 4 meV more in the first or 8 meV in the second, and that gain is counted. One that runs out of steps may have up to 50 meV left. The size correction (after Kumagai and Oba) uses a static permittivity of 10.3 to 10.9 by axis, from our DFT code's perturbation theory with r²SCAN. That functional gives this crystal a direct gap of only 0.43 eV, so the permittivity is a rough one, from a coarse k-mesh that avoids the points of high symmetry. Of three sites it is on the one that is lowest at a charge of −1, by 0.07 and 0.32 eV in PBEsol. Its other charges were started only there, and on another site its levels may differ.", "VASP then ran HSE06 on two of the defect's structures and on the perfect cell, with the atoms held. Those are the states that were stable in r²SCAN or might become so, and the hybrid hasn't tested any other charge. The valence-band top is the perfect cell's highest level, moved by r²SCAN's step from its k-point to the true top, and the gap of 1.2 eV is HSE06's by our DFT code.", "As the Fermi level rises through the gap, the defect's charge goes from 0 to −1. (0/−1) is shallow: no deeper state of its hole was found, and a hydrogen-like model with a calculated band mass of 0.37 free-electron masses binds it by roughly 0.045 eV. No positive state was found to be stable in the gap.", "Counting from the valence-band top, the study from r²SCAN's energies, in the same gap, has (0/−1) shallow, about 0.045 eV from the valence-band top by a hydrogen-like model.", "At a charge of −1, it has 2 Ga at 1.97 Å, 1 Cu at 2.00 Å and 1 Zn at 2.00 Å, where Se had 1 Cu at 2.43 Å, 2 Ga at 2.48 Å and 1 Zn at 2.49 Å."]}, "run_times": {"this_property": ["Our DFT code, r²SCAN single point (6 atoms, 64 k-points): 9 s on 4 vCPUs (AMD EPYC).", "Our DFT code, HSE06 single point with band energies (6 atoms, 135 k-points, bands at 3 k-points): 2.0 min on 16 vCPUs (AMD EPYC).", "Our DFT code, r²SCAN single point with band energies (6 atoms, 135 k-points, bands at 4 k-points): 13 s on 4 vCPUs (AMD EPYC).", "Our DFT code, r²SCAN DFPT permittivity and Born charges with their ground state (6 atoms, 72 k-points): 1.7 min on 16 vCPUs (AMD EPYC).", "Our DFT code, r²SCAN DFPT Γ-point phonons with their ground state (6 atoms, 72 k-points): 6.8 min on 16 vCPUs (AMD EPYC).", "pydefect, finite-size charge corrections, 11 runs: 2 to 3 s each on 4 vCPUs, summing to 27 s.", "Its runs, timed or not, include those on the perfect crystal, and the semilocal search for the defect's structures."]}}